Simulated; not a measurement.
{"property": "XPS core-level shifts at a defect", "host": "α-Al₂O₃", "formula": "Al2O3", "space_group": "R-3c", "defect": "C on a site of Al next to Zn on a site of Al", "symbol": "C_Al–Zn_Al(0)", "charge": 0, "series": ["Core-level shifts of C in α-Al₂O₃", "Core-level shifts of Zn in α-Al₂O₃", "Core-level shifts of the host's atoms around a guest on a site of Al next to Zn on a site of Al in α-Al₂O₃"], "method": "Every value is calculated by DFT, and not measured, in the plane-wave PAW program VASP 6.6.1. The cell has 190 sites, on a lattice from r²SCAN in our DFT code, with one mean-value k-point, a cutoff of 410 eV, a finer grid for the density than usual and the PAW files Al_GW, C, O and Zn. The start is the lowest state of this charge in an earlier search of many sites, shapes and spins, in r²SCAN and HSE06. Its relaxation is in the meta-GGA r²SCAN, as a closed shell. That state's bonds, charges and core levels are used to choose at most three atoms, within 5.5 Å of the defect. On that structure, r²SCAN, the screened hybrid HSE06 and the GGA PBEsol give each one's binding energy as the difference of two total energies (ΔSCF), without and with a whole core hole. Its electron leaves the cell, the valence electrons relax, and the atoms and the other core electrons are held. The hole has no spin, and there is no spin–orbit coupling. Such an energy holds a constant of the PAW file, so only its shift is given, from a reference in the same supercell. Our own code aligns each cell with the perfect one by its far atoms' core levels, and takes out the potential of a charged defect's images, as Kumagai and Oba's point charges (Phys. Rev. B 89, 195205) in the crystal's calculated static permittivity. Bader charges are from critic2, with the smooth valence density summed in the whole density's basins, so they can differ from all-electron ones. The warm-ups start from neutral atoms' density, which in a charged cell draws a harmless warning from VASP's mixer (BRMIX).", "definitions": "A positive shift is to a higher binding energy. It's that between two peaks of one sample, with one Fermi level, in the limit of few defects. A defect that moves the Fermi level also moves all the peaks together, which isn't counted. A charged defect's own potential is counted, with no screening by free carriers or by a nearby defect of the other sign. The initial-state part is from the Kohn–Sham core level in the ground state, and the screening part is the rest, which is negative where the electrons screen the hole better than at the reference. The final state is the one that an SCF with a closed shell reached, and there are no satellites, widths or intensities. Few atoms lie beside a dilute defect, so a shift doesn't show that its peak could be seen. A small v is a vacancy.", "lab_check": "This method missed its lab check, whose mark was a mean miss of 25%. On 36 shifts of a host's atom with one or two known bonds changed, r²SCAN's mean miss was 0.63 eV, or 56% of the measured shifts' mean size (59% in HSE06 and 52% in PBEsol). Of the 34 that were measured at 0.3 eV or more, it gave 33 the right sign and 1 almost no shift, but it gave the smaller shift of Si–H in silicon the wrong sign. All are lines of O, C, Si, Ge or As, so no metal's line was checked, and none was measured at a lone defect in a bulk crystal. They are of the same bond at a surface, at an interface or in a film, where its strain, screening and charge differ. Our shift was too large in 13 of the 14 where our defect was charged (mostly O–H), and too small in 15 of the 22 where it was neutral. On 6 shifts between two forms of a guest, mostly in heavily doped or implanted samples, r²SCAN's mean miss was 2.55 eV (89%), with every sign right. Most of that miss is from two shifts in SiO₂ between forms of opposite charge, which it made about 2.5 times too large.", "known_error": "In our tests in r²SCAN, a cell about twice as large moved 35 shifts at 16 charged defects by a mean 0.02 eV (1.5% of their mean size) and at most 0.08, and 12 shifts at 6 neutral ones by a mean 0.04 eV (6%) and at most 0.15, at a deep defect in silicon. A cutoff of 600 eV with harder PAW files for the light elements moved 20 shifts by a mean 0.01 eV (0.7%). Like atoms' core levels in the perfect cells differ by up to 0.04 eV, and mostly by under 0.01, so a shift of under 0.1 eV means little. Searching 61 defects again, with three times the random moves, found a lower state at 7 of their 183 stable charges (4%).", "lines": [{"line": "C 1s", "atom": "C1", "which": "the defect's own C", "neighbours_in_r²SCAN": "3 O at 1.28 to 1.32 Å", "Bader_charge_in_r²SCAN_e": 2.35, "against": "the line of C_Al(+1) in the same crystal", "note": "With the hole the lowest empty level lies only 0.17 eV in PBEsol above the highest filled one, at this k-point. So some charge may have fallen towards that hole, or another final state may lie close by, and this shift is less sure. With the hole in the reference the lowest empty level lies only 0.16 eV in r²SCAN and 0.13 eV in PBEsol above the highest filled one, at this k-point. So some charge may have fallen towards that hole, or another final state may lie close by, and this shift is less sure.", "shift_eV": {"r²SCAN": -0.5, "HSE06": -0.49, "PBEsol": -0.49}, "agreement_between_methods": "The three methods agree on the sign. They span 0.01 eV, or 2% of their mean size.", "parts_in_r²SCAN_eV": {"initial_state": -0.5, "screening": 0.0}, "alignment_and_images_included_in_r²SCAN_eV": -0.36, "reference_sites_in_r²SCAN": [{"neighbours": "3 O at 1.30 Å", "Bader_charge_e": 2.35}]}, {"line": "Zn 2p", "atom": "Zn2", "which": "the defect's own Zn", "neighbours_in_r²SCAN": "6 O at 1.91 to 2.19 Å", "Bader_charge_in_r²SCAN_e": 1.37, "against": "the line of Zn_Al(-1) in the same crystal", "shift_eV": {"r²SCAN": 0.8, "HSE06": 0.8, "PBEsol": 0.76}, "agreement_between_methods": "The three methods agree on the sign. They span 0.04 eV, or 5% of their mean size.", "parts_in_r²SCAN_eV": {"initial_state": 0.81, "screening": -0.01}, "alignment_and_images_included_in_r²SCAN_eV": 0.31, "reference_sites_in_r²SCAN": [{"neighbours": "6 O at 1.94 to 2.19 Å", "Bader_charge_e": 1.35}]}, {"line": "O 1s", "atom": "O3", "which": "the O whose bonds the defect changes most, or one of several such, which is on or near a site of its own, 1.3 Å from the nearest part of the defect", "neighbours_in_r²SCAN": "1 C at 1.28 Å, 1 Zn at 2.06 Å and 1 Al at 2.20 Å", "Bader_charge_in_r²SCAN_e": -1.34, "against": "the line of O in the perfect crystal", "shift_eV": {"r²SCAN": 2.19, "HSE06": 2.21, "PBEsol": 2.06}, "agreement_between_methods": "The three methods agree on the sign. They span 0.15 eV, or 7% of their mean size.", "parts_in_r²SCAN_eV": {"initial_state": 2.31, "screening": -0.12}, "alignment_and_images_included_in_r²SCAN_eV": -0.07, "reference_sites_in_r²SCAN": [{"neighbours": "4 Al at 1.86 to 1.97 Å", "Bader_charge_e": -1.68}]}], "structure_in_r²SCAN": {"shape": "One C lies 0.84 Å from a 6-fold site of Al, with 3 O at 1.28 to 1.32 Å. One Zn lies on a 6-fold site of Al, with 6 O at 1.91 to 2.19 Å. Those two atoms are 2.95 Å apart.", "largest_force_eV_per_Å": 0.02, "nearest_and_most_shifted_atoms": {"columns": "atom, x, y and z (Å from the defect's middle), Bader charge (e), and initial-state shift (eV; Al 2p, C 1s, O 1s and Zn 2p) from its own site in the perfect crystal, or for one of the defect's own atoms from its reference", "rows": ["C1 1.244 -0.702 -0.359 +2.35 -0.50", "Zn2 -1.244 0.702 0.359 +1.37 +0.81", "O3 0.655 0.429 -0.390 -1.34 +2.31", "O4 0.567 -1.809 -0.305 -1.39 +2.49", "O5 2.563 -0.731 -0.300 -1.41 +2.63", "O6 -2.208 2.176 -0.391 -1.58 -0.25", "O7 -1.951 -0.929 -0.405 -1.60 -0.07", "O8 -2.728 0.713 1.892 -1.63 -0.46", "O9 -0.413 1.979 1.862 -1.62 -0.17", "O10 -0.458 -0.643 1.891 -1.63 -0.31", "O11 1.961 -2.005 -2.631 -1.65 -1.12", "Al12 -1.216 0.690 3.083 +2.53 -0.19", "O13 1.944 -2.164 1.850 -1.68 +0.22", "O14 2.084 0.720 1.832 -1.68 +0.29", "O15 1.943 0.679 -2.644 -1.65 -1.18", "Al16 -3.573 2.059 0.977 +2.52 -0.16", "O17 -0.387 -0.698 -2.639 -1.65 -1.18", "Al18 1.168 -0.671 -3.677 +2.53 -0.75", "Al19 3.548 0.711 -3.395 +2.52 -0.47"]}, "references": {"C_Al(+1)": "One C lies 0.86 Å from a 6-fold site of Al, with 3 O at 1.30 Å.", "Zn_Al(-1)": "One Zn lies on a 6-fold site of Al, with 6 O at 1.94 to 2.19 Å."}, "primitive_cell_Å": ["-4.7596 0.0000 0.0000", "2.3798 -4.1219 0.0000", "-2.3798 1.3740 4.3321"], "supercell_matrix": [[-2, -3, -1], [0, 2, -1], [3, 0, -1]], "nearest_image_Å": 12.7}, "run_times": ["r²SCAN relaxation in VASP, with core levels and a triplet's single point, 3 runs (190 atoms): 609 to 1,577 s each on 16 vCPUs (AMD EPYC).", "r²SCAN relaxation of the perfect cell in VASP, with core levels (190 atoms): 185 s on 16 vCPUs (Intel Xeon).", "r²SCAN single point in VASP, and its Bader charges in critic2, 4 runs (190 atoms): 348 to 548 s each on 16 vCPUs (AMD EPYC, Intel Xeon).", "r²SCAN single points without a core hole and with each, in VASP, from a semilocal warm-up, 4 runs (190 atoms): 408 to 953 s each on 16 vCPUs (AMD EPYC).", "HSE06 single point without a core hole, in VASP, from a semilocal warm-up, 4 runs (190 atoms): 898 to 1,338 s each on 16 vCPUs (AMD EPYC, Intel Xeon).", "HSE06 single point with a core hole, in VASP, from a semilocal warm-up, 6 runs (190 atoms): 888 to 1,443 s each on 16 vCPUs (AMD EPYC, Intel Xeon).", "PBEsol single points without a core hole and with each, in VASP, from a semilocal warm-up, 4 runs (190 atoms): 243 to 592 s each on 16 vCPUs (AMD EPYC, Intel Xeon).", "PBEsol single point without a core hole, in VASP, from a semilocal warm-up (190 atoms): 137 s on 16 vCPUs (AMD EPYC)."]}